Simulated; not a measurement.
{"formula": "ScTaC2", "space_group": "R-3m", "property": "plasma frequency and Fermi velocity", "method": {"name": "r²SCAN", "program": "The DFT code and BoltzTraP2 26.3.1", "known_error": "In our tests on 28 metals, its plasma frequencies missed the measured ones by 13% in the median and were mostly too high, most of all in the magnets Fe and FeSn, at 1.7 and 2.6 times the measured."}, "notes": ["BoltzTraP2 interpolated the bands from 512 irreducible k-points. The sums over the Fermi surface are at 300 K, without spin–orbit coupling. The plasma frequency is Drude's, unscreened. All electrons are taken to have one mean free path λ, which isn't calculated. Correlations that make electrons heavier are left out."], "structure": {"cell": {"a": 3.194, "c": 15.89}, "sites": [["Sc", "3a", 0, 0, 0], ["Ta", "3b", 0, 0, 0.5], ["C", "6c", 0, 0, 0.2446]], "relaxed_in": "r²SCAN", "starting_structure": "a calculated one from the Open Quantum Materials Database"}, "values": {"plasma_frequency_eV": 3.76, "rms_fermi_velocity_1e5_m_per_s": 7.28, "resistivity_times_mean_free_path_1e-16_ohm_m2": 25.8, "lowest_plasma_frequency_eV": 3.6, "highest_plasma_frequency_eV": 3.83, "resistivity_times_mean_free_path_along_best_axis_1e-16_ohm_m2": 25.0, "resistivity_times_mean_free_path_along_worst_axis_1e-16_ohm_m2": 27.8}, "ground_state": {"method": "r²SCAN", "program": "dft", "energy_above_hull_meV_per_atom": 0, "magnetic_order": "none"}, "notes_on_the_results": {"notes": ["The plasma frequency is 3.83 eV in the ab plane and 3.60 along c, with a root mean square of 3.76. On their own k-mesh, these sums have 0.12 states per eV and atom at the Fermi level.", "The resistivity times λ is 25.0 × 10⁻¹⁶ Ω m² in the ab plane and 27.8 along c, with a harmonic mean of 25.8."]}, "run_times": {"this_property": ["r²SCAN single point with band energies, 3 runs (4 atoms, 864 k-points): from 10 s (bands at 169 k-points) to 12 s (bands at 320 k-points) on 4 vCPUs (AMD EPYC), summing to 32 s.", "BoltzTraP2, band interpolation and Boltzmann transport, 2 runs (4 atoms, 4 bands): 12 s (512 irreducible k-points) and 13 s (169 irreducible k-points) on 4 vCPUs (AMD EPYC).", "Together these used 3.8 vCPU-minutes."]}}